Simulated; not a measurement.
{"material": "amorphous SiO₂/largely crystalline HfO₂ with an oxide layer of 50% Ga and 50% Sr", "family": "dipole layers between amorphous silica and largely crystalline hafnia", "design": {"dopant": "Sr", "codopant": "Ga", "share": 50}, "added_cations_1e14_per_cm2": {"Ga": 3.63, "Sr": 3.63}, "method": "Learned potentials made this structure. NEP89 quenched the two films, and PET-MAD relaxed them, and then, with every mass set to 25 u, melted the middle of the stack at 5000 K, held it at 3200 K for 4.5 ps, cooled it to 1400 K in 9 ps and then to 100 K, and relaxed it. r²SCAN at 500 eV (PAW, Γ point, dipole correction) then relaxed it for up to 12 steps, towards 0.12 eV/Å. Atoms tagged 0 stayed where the potentials put them, and those tagged 2 moved as one body. The undoped stacks' and crystalline oxides' values were calculated beforehand in the DFT code, with the same PAW files. A threshold shift is the vacuum step of a blank, which is the same stack with a layer of HfO₂, less this stack's.", "check_against_measurements": "This method missed its check: for six elements, differences between mean shifts were 0.32 V off, where 0.25 was allowed and predicting no change gives 0.44. That supports a large change's direction, and not its size. The other quantities are unchecked. No measured shift was compared for Ga. Measured with Sr alone, in other stacks: the most negative of five caps of unknown dose (Kirsch et al., Applied Physics Letters, 2008), whose shifts were 0.25 to 0.6 V in size (Sivasubramani et al., VLSI Symposium 2007).", "limits": "There is no silicon channel, gate metal or fixed charge, and the layer was put at the interface by hand. The potentials have no explicit long-range electrostatics. PET-MAD's energies favour large dipoles more than r²SCAN's do, so it probably exaggerates differences between layers. The slab's free faces can set its gap. The melt's height is fixed by an assumed volume for each oxide, which the added thickness mostly repeats.", "note": "This is one small glass. Its step scatters from glass to glass by 0.6 to 1.2 V, depending on the layer, so only the mean of many is a prediction. A state's shares are as the DFT code divides it among the atoms, and another division would give other shares.", "zero_of_the_shifts": "The blank only adds HfO₂ to HfO₂, which should shift nothing, yet its vacuum step lies 0.26 ± 0.05 V from that of the stack with no layer, for an unknown cause. So the zero of these shifts is unsure by about that much, and those from the blank were mostly more negative than the measured ones.", "threshold_shift_of_all_cells_V": {"mean": -0.615, "standard_error": 0.08, "cells": 128, "mean_from_the_stack_with_no_layer": -0.35}, "r2SCAN": {"vacuum_step_hafnia_less_silica_eV": -0.772, "slab_gap_eV": 4.098, "highest_filled_state_shares": {"O": 0.95, "Si": 0.0, "Hf": 0.05, "Ga": 0.0, "Sr": 0.0}, "lowest_empty_state_shares": {"O": 0.42, "Si": 0.0, "Hf": 0.57, "Ga": 0.0, "Sr": 0.0}, "threshold_shift_V": -0.517, "largest_force_left_eV_per_angstrom": 0.723, "dopants": {"Ga": {"effective_coordination_number": 4.13, "oxygen_bond_angstrom": 1.86, "share_of_its_oxygens_on_Si": 0.38, "share_of_its_oxygens_on_Hf": 0.69}, "Sr": {"effective_coordination_number": 5.33, "oxygen_bond_angstrom": 2.547, "share_of_its_oxygens_on_Si": 0.59, "share_of_its_oxygens_on_Hf": 0.5}}, "Si_O_Si_bridges": 43, "oxygens_on_one_Si": 10, "O_O_bonds": 0}, "structure_from_the_learned_potentials": {"cell_angstrom": [10.5, 10.5, 29.0], "elements": "O O O Si O Si Si Si Si O O O Si O O Si O O Si O Si O O Si O Si O Si O Si O O O O O Si O O Si O Si O O O O O O Si O O O O O O O Si O Si Si Si Si O Si O O O O O Si O O O O Hf O Hf Hf O O O O O O O O O Hf Hf O O O Hf O Hf O O O O Hf O Hf O O O Hf O Hf Hf O O O O Hf Hf Hf O Hf Hf O Hf O O O Hf Hf Hf O O O Hf O Hf O O O O O O O O Hf O O O Ga Sr Ga Ga Sr O Sr Ga O O O Sr O O O O O O", "tags": "101001111001011111000011000010001111110101010010000100011110101101010100221221221222211121211122222122112111212212211112111122121221112121111222111111111111111111", "positions_angstrom": [[2.72, 5.162, 10.52], [8.64, 5.703, 7.744], [2.12, 9.78, 9.384], [5.654, 4.928, 6.935], [6.681, 10.021, 9.044], [5.975, 0.941, 9.324], [0.151, 5.509, 13.683], [2.555, 6.319, 11.73], [1.557, 4.772, 9.457], [6.353, 4.644, 8.381], [8.553, 8.902, 7.626], [9.454, 1.907, 10.914], [1.719, 0.686, 8.726], [7.591, 0.834, 12.247], [9.581, 4.872, 12.597], [9.038, 0.435, 11.481], [4.839, 0.383, 10.405], [0.471, 3.914, 10.275], [2.967, 1.622, 6.156], [2.766, 3.223, 5.845], [8.082, 9.222, 9.124], [2.188, 3.916, 8.214], [7.842, 7.87, 10.023], [0.442, 2.492, 11.03], [8.873, 7.211, 5.597], [7.969, 4.474, 8.591], [9.904, 9.843, 5.585], [2.728, 4.519, 6.799], [10.008, 6.86, 14.235], [0.227, 0.651, 6.126], [0.451, 7.987, 6.967], [4.494, 1.259, 5.663], [7.426, 3.618, 12.261], [9.04, 10.087, 10.096], [8.407, 4.661, 10.112], [2.745, 8.308, 9.58], [1.501, 1.602, 10.076], [7.319, 6.201, 11.963], [8.563, 2.838, 6.203], [1.676, 8.298, 13.594], [8.208, 5.837, 6.174], [6.73, 2.088, 10.178], [2.876, 1.287, 7.75], [6.134, 8.739, 11.82], [8.455, 3.114, 7.817], [5.592, 3.574, 6.069], [1.454, 5.703, 12.738], [9.53, 8.482, 6.413], [0.432, 0.506, 7.742], [6.58, 5.996, 6.126], [1.726, 0.815, 5.464], [1.985, 7.586, 10.812], [4.114, 5.325, 7.06], [0.811, 6.047, 8.753], [7.326, 1.817, 5.788], [7.496, 7.819, 11.625], [3.7, 9.652, 12.269], [2.858, 9.378, 13.695], [4.811, 9.359, 11.129], [1.43, 6.865, 7.501], [6.73, 2.21, 11.815], [1.761, 5.754, 6.35], [8.279, 4.872, 11.697], [0.889, 2.372, 12.57], [8.563, 4.352, 5.518], [3.924, 6.556, 12.467], [5.712, 1.647, 7.902], [4.317, 8.385, 9.961], [5.797, 2.002, 6.331], [8.496, 8.483, 12.677], [2.737, 7.598, 8.131], [9.898, 2.016, 5.822], [8.274, 3.198, 21.722], [9.748, 10.197, 23.107], [1.655, 4.828, 19.979], [9.75, 3.197, 23.107], [1.911, 8.447, 22.004], [8.535, 0.029, 17.727], [0.544, 4.945, 23.475], [3.024, 6.697, 21.719], [9.786, 1.77, 19.729], [5.745, 6.699, 21.525], [8.603, 1.448, 23.536], [3.352, 4.947, 23.533], [8.272, 6.7, 21.723], [8.34, 7.572, 17.124], [3.115, 2.87, 18.834], [9.914, 8.758, 17.089], [0.543, 8.448, 23.478], [7.18, 4.834, 19.879], [5.744, 10.198, 21.526], [2.362, 10.054, 19.007], [5.991, 6.795, 18.444], [7.988, 6.883, 18.934], [0.497, 3.196, 21.519], [5.792, 1.447, 23.482], [3.026, 3.198, 21.719], [8.603, 8.45, 23.536], [4.498, 3.196, 23.109], [9.5, 3.208, 17.45], [7.161, 1.449, 22.011], [3.35, 1.448, 23.532], [0.558, 4.615, 14.953], [9.695, 5.498, 19.136], [7.162, 4.948, 22.009], [7.253, 1.234, 19.898], [0.93, 6.713, 19.203], [9.305, 10.414, 19.631], [0.495, 10.196, 21.52], [6.841, 2.57, 17.402], [0.495, 6.698, 21.52], [8.604, 4.95, 23.535], [4.515, 7.05, 19.576], [7.159, 8.449, 22.012], [1.913, 4.946, 22.004], [4.757, 1.502, 19.365], [0.187, 1.006, 14.322], [5.891, 10.259, 19.166], [7.215, 8.702, 19.871], [4.495, 10.197, 23.11], [0.456, 10.118, 18.387], [0.998, 1.881, 15.768], [3.432, 2.016, 17.118], [5.065, 2.853, 16.349], [1.912, 1.448, 22.003], [9.748, 6.698, 23.107], [0.778, 7.33, 17.269], [5.792, 4.947, 23.48], [8.762, 1.457, 15.105], [4.495, 6.696, 23.11], [5.747, 3.197, 21.525], [6.318, 3.087, 19.348], [4.299, 9.019, 19.504], [3.992, 9.042, 14.823], [3.35, 8.447, 23.531], [1.812, 8.39, 19.971], [0.543, 1.448, 23.475], [4.759, 3.969, 18.456], [2.99, 6.528, 18.506], [5.741, 10.061, 17.22], [10.46, 3.616, 19.351], [3.023, 10.198, 21.72], [8.272, 10.198, 21.723], [5.791, 8.447, 23.484], [0.484, 3.48, 16.343], [5.339, 4.879, 13.172], [8.498, 1.753, 16.92], [10.257, 8.53, 13.566], [2.89, 7.063, 16.104], [2.158, 0.312, 13.947], [7.081, 10.188, 14.683], [4.218, 10.41, 16.203], [1.447, 3.668, 17.912], [9.66, 8.171, 19.281], [5.308, 2.402, 12.469], [3.176, 1.593, 12.17], [10.115, 10.376, 12.541], [5.129, 1.218, 15.178], [2.859, 9.672, 17.169], [2.081, 1.433, 19.838], [10.087, 9.586, 15.147], [4.751, 4.438, 15.352]]}, "structure_after_r2SCAN": {"cell_angstrom": [10.5, 10.5, 29.0], "elements": "O O O Si O Si Si Si Si O O O Si O O Si O O Si O Si O O Si O Si O Si O Si O O O O O Si O O Si O Si O O O O O O Si O O O O O O O Si O Si Si Si Si O Si O O O O O Si O O O O Hf O Hf Hf O O O O O O O O O Hf Hf O O O Hf O Hf O O O O Hf O Hf O O O Hf O Hf Hf O O O O Hf Hf Hf O Hf Hf O Hf O O O Hf Hf Hf O O O Hf O Hf O O O O O O O O Hf O O O Ga Sr Ga Ga Sr O Sr Ga O O O Sr O O O O O O", "tags": "101001111001011111000011000010001111110101010010000100011110101101010100221221221222211121211122222122112111212212211112111122121221112121111222111111111111111111", "positions_angstrom": [[2.79, 5.263, 10.453], [8.64, 5.703, 7.744], [2.145, 9.802, 9.355], [5.654, 4.928, 6.935], [6.681, 10.021, 9.044], [5.991, 0.949, 9.322], [0.125, 5.691, 13.549], [2.504, 6.418, 11.647], [1.596, 4.801, 9.449], [6.353, 4.644, 8.381], [8.553, 8.902, 7.626], [9.494, 1.948, 10.848], [1.719, 0.686, 8.726], [7.615, 0.877, 12.138], [9.566, 4.786, 12.7], [9.054, 0.468, 11.4], [4.878, 0.411, 10.438], [0.52, 3.952, 10.271], [2.967, 1.622, 6.156], [2.766, 3.223, 5.845], [8.082, 9.222, 9.124], [2.188, 3.916, 8.214], [7.834, 7.876, 10.004], [0.487, 2.511, 10.976], [8.873, 7.211, 5.597], [7.969, 4.474, 8.591], [9.904, 9.843, 5.585], [2.728, 4.519, 6.799], [9.838, 7.0, 13.973], [0.227, 0.651, 6.126], [0.451, 7.987, 6.967], [4.494, 1.259, 5.663], [7.469, 3.642, 12.2], [9.07, 10.116, 10.02], [8.443, 4.701, 10.1], [2.775, 8.352, 9.538], [1.528, 1.613, 10.051], [7.424, 6.255, 11.97], [8.563, 2.838, 6.203], [1.626, 8.257, 13.506], [8.208, 5.837, 6.174], [6.784, 2.124, 10.091], [2.876, 1.287, 7.75], [6.087, 8.679, 11.816], [8.455, 3.114, 7.817], [5.592, 3.574, 6.069], [1.253, 5.812, 12.416], [9.53, 8.482, 6.413], [0.432, 0.506, 7.742], [6.58, 5.996, 6.126], [1.726, 0.815, 5.464], [1.973, 7.684, 10.751], [4.114, 5.325, 7.06], [0.811, 6.047, 8.753], [7.326, 1.817, 5.788], [7.509, 7.875, 11.602], [3.668, 9.67, 12.254], [2.787, 9.345, 13.643], [4.806, 9.388, 11.135], [1.43, 6.865, 7.501], [6.774, 2.248, 11.728], [1.761, 5.754, 6.35], [8.345, 4.888, 11.695], [0.942, 2.441, 12.511], [8.563, 4.352, 5.518], [3.775, 6.655, 12.542], [5.712, 1.647, 7.902], [4.333, 8.423, 9.941], [5.797, 2.002, 6.331], [8.485, 8.695, 12.548], [2.737, 7.598, 8.131], [9.898, 2.016, 5.822], [8.437, 3.755, 21.373], [9.911, 10.754, 22.758], [1.866, 5.308, 19.64], [9.913, 3.754, 22.758], [2.074, 9.004, 21.654], [8.578, 0.512, 17.445], [0.707, 5.502, 23.125], [3.187, 7.254, 21.37], [9.838, 2.298, 19.473], [5.908, 7.256, 21.176], [8.766, 2.005, 23.186], [3.515, 5.504, 23.184], [8.435, 7.257, 21.374], [8.538, 8.167, 16.798], [3.15, 3.633, 18.65], [10.257, 9.22, 16.918], [0.706, 9.005, 23.128], [7.399, 5.369, 19.518], [5.907, 10.754, 21.177], [2.533, 10.668, 18.806], [6.208, 7.363, 18.052], [8.177, 7.42, 18.628], [0.66, 3.753, 21.17], [5.955, 2.004, 23.133], [3.189, 3.754, 21.369], [8.766, 9.006, 23.186], [4.661, 3.753, 22.76], [9.545, 3.606, 17.151], [7.324, 2.005, 21.662], [3.514, 2.005, 23.183], [0.846, 5.062, 14.842], [9.852, 6.038, 18.824], [7.326, 5.505, 21.66], [7.331, 1.787, 19.569], [1.172, 7.193, 18.871], [9.401, 10.945, 19.328], [0.658, 10.753, 21.171], [6.805, 3.085, 17.02], [0.658, 7.255, 21.171], [8.767, 5.507, 23.185], [4.701, 7.513, 19.174], [7.322, 9.006, 21.663], [2.076, 5.502, 21.654], [4.84, 2.004, 18.874], [0.176, 1.193, 14.148], [6.0, 10.807, 18.812], [7.423, 9.274, 19.531], [4.658, 10.754, 22.761], [0.585, 10.685, 18.157], [1.059, 2.212, 15.458], [3.342, 2.933, 16.861], [4.997, 3.075, 15.954], [2.075, 2.005, 21.654], [9.911, 7.255, 22.757], [0.993, 7.736, 16.93], [5.955, 5.503, 23.13], [8.79, 1.684, 14.868], [4.658, 7.253, 22.76], [5.91, 3.753, 21.176], [6.409, 3.681, 19.01], [4.475, 9.5, 19.182], [3.892, 8.998, 14.796], [3.513, 9.004, 23.182], [1.99, 8.902, 19.618], [0.706, 2.005, 23.125], [4.807, 4.755, 18.592], [3.171, 7.001, 18.121], [5.831, 10.514, 16.842], [10.501, 4.137, 19.056], [3.186, 10.754, 21.37], [8.435, 10.755, 21.374], [5.954, 9.004, 23.135], [0.595, 3.786, 16.105], [5.343, 4.99, 12.814], [8.469, 2.219, 16.596], [10.262, 8.67, 13.385], [2.938, 6.654, 15.619], [2.079, 0.261, 13.935], [7.507, 9.886, 15.082], [4.259, 10.542, 15.84], [1.432, 4.311, 17.625], [9.862, 8.65, 18.959], [5.334, 2.557, 12.284], [3.263, 1.656, 12.41], [10.218, 10.457, 12.391], [4.674, 1.507, 14.757], [2.913, 10.471, 16.976], [2.18, 2.066, 19.539], [10.098, 9.784, 14.944], [4.717, 4.723, 15.028]]}, "run_times": ["melt and quench of 2 cells with the learned potential PET-MAD, 64 runs (162 atoms): 2,303 to 5,479 s each on 4 vCPUs (AMD EPYC, Intel Xeon).", "r²SCAN relaxation, 128 runs (162 atoms): 106 to 926 s each on 16 vCPUs (AMD EPYC, Intel Xeon).", "HSE06 single point, 4 runs (162 atoms): 407 to 569 s each on 16 vCPUs (AMD EPYC)."]}